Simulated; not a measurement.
{"formula": "BeH2", "space_group": "Ibam", "property": "relaxed structure and ground state", "method": {"name": "r²SCAN0", "program": "dft", "in_general": "The crystal is relaxed with density functional theory in a plane-wave PAW code, using r²SCAN0, a hybrid of r²SCAN with a quarter of exact exchange, with spin. DFT starts from a learned potential's guess (PET-MAD or PET-OMat) where that lies near the starting structure, and from the starting structure too where the guess goes far. A few collinear magnetic orders are tried wherever a moment survives, and the relaxation keeps the starting symmetry unless such an order lowers it. All this is at 0 K, for perfectly ordered crystals, without zero-point energy, spin–orbit coupling, a Hubbard U or long-range dispersion forces. Here r²SCAN relaxes each crystal first and searches its magnetic orders. r²SCAN0 then relaxes it again on a coarser k-mesh, and its energy is corrected to the usual mesh by the change that r²SCAN shows between the two. In HSE06, where we tested it, that leaves an error of about 2 meV per atom in an insulator, and up to 20 in a metal. Where both functionals give a crystal no moments and a gap of over 0.15 eV, and r²SCAN shows that the coarser mesh displaces its structure, that is corrected in the same way."}, "values": {"volume_Å3_per_atom": 7.76, "density_g_per_cm3": 0.79, "formation_energy_eV_per_atom": -0.103, "band_gap_eV": 7.79, "least_direct_gap_eV": 7.79, "magnetic_order": "none"}, "structure": {"cell": {"a": 4.098, "b": 8.938, "c": 7.624}, "sites": [["Be", "4a", 0, 0, 0.25], ["Be", "8j", 0.1227, 0.1682, 0], ["H", "8j", 0.2223, 0.8108, 0], ["H", "16k", 0.2246, 0.0882, 0.1516]], "relaxed_in": "r²SCAN0", "starting_structure": "a measured one from the Crystallography Open Database", "before_relaxation": {"space_group": "Ibam", "cell": {"a": 4.16, "b": 9.082, "c": 7.707}, "sites": [["Be", "4a", 0, 0, 0.25], ["Be", "8j", 0.1253, 0.1699, 0], ["H", "8j", 0.2177, 0.8055, 0], ["H", "16k", 0.1949, 0.0895, 0.1515]]}}, "measured": ["Measured at an unlisted temperature: a = 4.160 Å, b = 9.082 Å and c = 7.707 Å (Smith et al., Solid State Communications 67, 491, 1988; COD 1540992). The relaxed volume is 4.1% smaller. In the measured cell, the relaxed fractional coordinates put every atom but H within 0.02 Å of its measured place, and every H within 0.13 Å. A measured place of H is often rough, above all where it was found with X-rays, which hardly see H and put it too near the atom that it is bonded to."], "notes_on_the_results": {"notes": ["Relaxed BeH₂: space group Ibam, 18 atoms in the primitive cell, 7.76 Å³ per atom, 0.79 g/cm³", "Neighbours: Be1 has 4 H at 1.43 Å [BeH₄ tetrahedron, angles 100 to 117°]. Be2 has 4 H (3 at 1.42 and 1 at 1.43 Å) [BeH₄ tetrahedron]. H1 has 2 Be at 1.42 and 1.43 Å (124° apart). H2 has 2 Be at 1.42 and 1.43 Å (121° apart). The shortest Be–Be distance is 2.48 Å.", "Formation energy: −0.103 eV per atom, from hcp Be (space group P6_3/mmc) and H₂ molecules.", "Magnetism: no moments.", "r²SCAN had relaxed the crystal to 7.79 Å³ per atom.", "Band gap (r²SCAN0): 7.79 eV, direct, at the zone-boundary point k = (0, 1, 0). On this structure r²SCAN's gap is 6.01 eV, and direct. Here k is in the reciprocal axes of the conventional cell."]}, "run_times": {"this_calculation": ["r²SCAN single point, 4 runs (18 atoms): from 4 s (24 k-points) to 11 s (288 k-points) on 4 vCPUs (Intel Xeon), summing to 35 s.", "r²SCAN relaxation (18 atoms, 81 k-points, 6 steps): 8 s on 4 vCPUs (Intel Xeon).", "r²SCAN0 relaxation (18 atoms, 24 k-points, 5 steps): 9 s on 16 vCPUs (AMD EPYC).", "r²SCAN single point with band energies, 3 runs (18 atoms, 81 k-points): from 4 s (bands at 11 k-points) to 5 s (bands at 26 k-points) on 4 vCPUs (AMD EPYC), summing to 14 s.", "r²SCAN0 single point with band energies (18 atoms, 45 k-points, bands at 5 k-points): 9 s on 16 vCPUs (AMD EPYC).", "Together these used 8.6 vCPU-minutes."]}}